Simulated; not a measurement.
{"formula": "ZnTe", "crystal": "ZnTe", "space_group": "F-43m", "property": "how much a point defect lowers the lattice thermal conductivity", "of": {"defect": "Fe on Zn's site", "site": "4a (0, 0, 0)", "charge": 0, "unpaired_electrons": 4, "guest's_distance_from_that_site_in_r²SCAN_Å": 0.0, "masses_amu": {"Fe": 55.8, "Zn": 65.4}, "1e20_per_cm3_as_percent_of_the_atoms": 0.29}, "series": ["Defects on Zn's site in ZnTe, at a charge of 0, as scatterers of heat", "Fe on Zn's site in ZnTe, at each charge, as a scatterer of heat", "Fe on Zn's site in different crystals, at a charge of 0, as a scatterer of heat"], "method": {"programs": "VASP 6.6.1 for the forces, phono3py 4.13 for three-phonon scattering and the Boltzmann equation, FourPhonon 1.3 for four-phonon scattering, and our own scripts for the sum over the three lowest branches, isotope scattering (by Tamura's formula), relaxations, force constants and T-matrix", "steps": ["The defect's spin and starting structure were taken from a separate search of ours in VASP, among several structures. By that search's energies in r²SCAN+rVV10, set against HSE06's band edges, this is its stable charge for Fermi levels from 0.34 to 1.52 eV above the valence-band top, in a gap of 2.32 eV.", "It was relaxed in r²SCAN in supercells of 64 and 216 sites, and from r²SCAN's structure in HSE06 and in PBEsol in 64, each at that method's own lattice constants, with its spin held. Since one k-point can distort a defect in the small supercell, r²SCAN relaxed it there with 4 symmetric ones, and the force that one alone then leaves was taken out of the other two methods' relaxations. Its distances and stretching constants are given for the large supercell in r²SCAN, and for the small one in the other two.", "In each of those, force constants were calculated for the guest and its first neighbours, and for any far-moved or spin-bearing atoms and their neighbours, by moves of ±0.02 Å, with symmetry used for equivalent atoms. In r²SCAN's small supercell that was done for the nearest 17 atoms, out to about the second neighbours, and every method takes the outer ones' part from there. HSE06 and PBEsol take the change from the small supercell to the large one from r²SCAN. Further out, to about 12 Å, the change in the force constants comes from the defect's strain and the pure crystal's third-order constants.", "Each phonon's rate of scattering is the T-matrix's, which holds to all orders for one defect in an endless crystal (after Mingo and others, 2010). It's averaged over the defect's orientations, multiplied by the concentration, and added to the phonon's other rates. A rate that is given for a frequency is a weighted mean over the phonons within about 12% of it, each scaled to it as the fourth power (or within about 20% and as the square, for the pure crystal's). So near a sharp resonance it can be far from the rate at that very frequency. Mass and bonds interfere, so their separate parts don't add up to the whole. A resonance here is a frequency at which one scattering channel's phase shift rises through an odd multiple of π/2, where that channel scatters as strongly as it can. It may be sharp or very broad, and is counted only if the shift goes on by at least 0.1π before it falls back. The shifts are found with the crystal's spectrum smoothed over about 0.2% of its highest frequency, so a resonance that needs a sharper feature of that spectrum, such as a flat band's edge, isn't counted. In 200 tests on coarser grids of frequencies and wavevectors, 96% gave the same result within 3%. In the others the lowest resonance moved by up to 60%, or was found on only one grid.", "The pure crystal was relaxed in each method, at 0 K and with no thermal expansion. HSE06's was relaxed in r²SCAN with the hybrid's change in the forces and stress added, as found in a supercell of 64 atoms.", "Its harmonic force constants come from moving each atom by ±0.02 Å, in r²SCAN in a supercell of 216 atoms. HSE06's and PBEsol's are those, plus the method's own difference from r²SCAN in 64 atoms. Each supercell has one k-point, away from Γ, and a cutoff of 420 eV. The dipoles' long-range part has VASP's Born charges in PBEsol, and the electronic permittivity in r²SCAN from our DFT code. It's multiplied by 1.06 in HSE06 and 0.84 in PBEsol, as fitted to their distant force constants.", "Its third- and fourth-order constants were fitted to the forces in small, randomly shaken supercells, in r²SCAN and in PBEsol. HSE06 has no fit of its own. It takes r²SCAN's, with the third order multiplied by 0.99, the ratio of the two methods' cubic forces in one shaken supercell.", "The conductivity is the lattice's alone, with three-phonon, four-phonon and natural isotope scattering, and is a mean over directions unless one is named. Relaxation times were summed over a mesh of 29,791 wavevectors, except in the three lowest branches, which our own script summed over 6,000 distinct ones that crowd towards Γ. There the three- and four-phonon rates are interpolated, with the three-phonon ones near Γ calculated on meshes two and four times as fine. For longer waves than were calculated, both are taken to fall as the square of the frequency. What the full solution of the Boltzmann equation adds to the relaxation times' result was taken from a mesh of 9,261 wavevectors, and the tunnelling between branches was added."], "known_error": "This method missed our pass mark against measurements at 300 K. For 11 impurities that give few free carriers, r²SCAN's added thermal resistivity is typically off by a factor of 1.6, either way, where the mark was 1.5. The worst three are off by 2.5 to 3, and the conductivity itself typically by 22%. Of 21 pairs of their samples that differ clearly, 15 are in the right order. A twelfth impurity gave no result. The change in the force constants is cut off beyond the nearest atoms, in every method alike. Against r²SCAN's own forces for a frozen sound wave, on ten dopants, that put the bonds' part of the scattering off by about 10% in the middle of the acoustic band, and by a typical factor of 1.5 (2.7 at worst) at the lowest frequencies tested, either way. Against published calculations of 12 defects, r²SCAN's added resistivity is within 40% for nine. For three shallow dopants it's about two to four times smaller than theirs, which we haven't explained."}, "results": {"r²SCAN": {"mean_conductivity_at_300_K_W_per_m_K": {"pure": 18.3, "1e17 per cm³": 18.3, "1e18 per cm³": 18.2, "1e19 per cm³": 18.1, "1e20 per cm³": 17.2, "1e21 per cm³": 12.4}, "defects_per_cm3_that_lower_it_by": {"a tenth": 1.9e+20, "half": "over 1e21"}, "with_1e20_defects_per_cm3": {"fall_at_300_K_percent": 5.7, "added_thermal_resistivity_at_300_K_m_K_per_kW": 3.3, "conductivity_at_300_K_with_part_of_the_scattering_W_per_m_K": {"the change of mass alone": 18.2, "the change of the bonds alone": 17.2}, "other_conductivities_W_per_m_K": {"at 200 K": {"pure": 29.7, "with_defects": 27.0}, "at 400 K": {"pure": 12.8, "with_defects": 12.3}, "at 600 K": {"pure": 7.64, "with_defects": 7.46}, "with boundaries that limit free paths to 20 nm, at 300 K": {"pure": 3.06, "with_defects": 2.97}, "with boundaries that limit free paths to 100 nm, at 300 K": {"pure": 6.65, "with_defects": 6.36}, "with boundaries that limit free paths to 1000 nm, at 300 K": {"pure": 13.0, "with_defects": 12.3}}, "below_which_half_of_the_heat_is_carried_by_relaxation_times_at_300_K": {"frequency_THz": {"pure": 1.0}, "free_path_nm": {"pure": 380}}, "mean_scattering_rates_of_phonons_at_300_K_per_ns": {"0.5 THz": {"by_the_defects": 0.024, "by_their_mass_alone": 0.00052, "by_their_bonds_alone": 0.024, "in_the_pure_crystal": 3.7}, "1 THz": {"by_the_defects": 0.58, "by_their_mass_alone": 0.014, "by_their_bonds_alone": 0.56, "in_the_pure_crystal": 6.8}, "1.5 THz": {"by_the_defects": 4.5, "by_their_mass_alone": 0.23, "by_their_bonds_alone": 5.2, "in_the_pure_crystal": 49}, "2 THz": {"by_the_defects": 5.9, "by_their_mass_alone": 0.57, "by_their_bonds_alone": 6.1, "in_the_pure_crystal": 67}}}, "lowest_resonance": "none up to 2.9 THz, below which over 90% of the pure crystal's heat is carried", "the_guest's_neighbours": [{"to": "4 Te", "distance_Å": 2.64, "stretching_constant_eV_per_Å2": 4.1}], "Zn's_neighbours_in_the_pure_crystal": [{"to": "4 Te", "distance_Å": 2.65, "stretching_constant_eV_per_Å2": 3.4}], "principal_stiffnesses_against_moving_that_atom_alone_eV_per_Å2": {"Fe": [6.4, 6.4, 6.5], "Zn in the pure crystal": [5.2, 5.2, 5.2]}}, "HSE06": {"no_result": "The electrons didn't reach self-consistency in HSE06 by any of the solvers that were tried. "}, "PBEsol": {"no_result": "Relaxed in PBEsol, in the small supercell, its highest filled level lies only 0.04 eV below the lowest empty one of that spin. Its vibrations would then mix those levels, which force constants don't describe."}}, "agreement": "Fewer than two methods gave a result, so there's nothing to compare.", "structure": {"host": {"cell_in_Å": {"r²SCAN": {"a": 6.114}, "HSE06": {"a": 6.138}, "PBEsol": {"a": 6.071}}, "sites_in_r²SCAN": [["Zn", "4a", 0.0, 0.0, 0.0], ["Te", "4c", 0.25, 0.25, 0.25]], "starting_structure": "a measured one from the Crystallography Open Database"}, "the_guest's_place_in_r²SCAN_as_fractions_of_the_cell": [0.0, 0.0, 0.999], "nearby_atoms_in_r²SCAN_in_Å_from_the_guest_with_x_along_a_and_y_in_the_plane_of_a_and_b": [["Fe", 0.0, 0.0, 0.0], ["Te", 1.53, 1.52, 1.52], ["Te", -1.53, -1.52, 1.52], ["Te", -1.54, 1.52, -1.52], ["Te", 1.53, -1.52, -1.52], ["Zn", 0.0, 3.05, -3.05], ["Zn", 0.0, -3.05, 3.06], ["Zn", 0.0, -3.06, -3.05], ["Zn", 3.06, -0.01, -3.06], ["Zn", 0.0, 3.05, 3.06], ["Zn", 3.06, 3.06, 0.01], ["Zn", -3.06, -3.06, 0.01], ["Zn", -3.06, 0.0, -3.05], ["Zn", 3.06, 0.0, 3.06], ["Zn", 3.06, -3.06, 0.0], ["Zn", -3.06, 3.06, 0.0], ["Zn", -3.06, 0.0, 3.06]]}, "notes": {"on all the methods": ["These values are for this defect alone, spread at random, with no clusters or precipitates. The higher concentrations may be far more than the crystal can dissolve.", "Scattering by the defect's spin, or by its hopping between equivalent distortions, is left out.", "Spin–orbit coupling is left out.", "In r²SCAN, the added resistivity at 1e20 per cm³ changes by 0.71% without the finest mesh of wavevectors, by relaxation times, and by 5.5% if the second neighbours' own force constants come from the strain alone.", "In the small supercell, one k-point leaves a force of up to 0.11 eV/Å in r²SCAN on the structure that was relaxed with several. So the defect feels its periodic images strongly there, and the other methods' differences from r²SCAN are less sure.", "The pure crystal's own force constants and scattering rates were calculated once beforehand, in 942 core-hours, which the runs below leave out."]}, "run_times": ["r²SCAN relaxation in VASP, 6 runs (64 to 216 atoms): 472 to 12,617 s each on 32 vCPUs (AMD EPYC).", "r²SCAN force constants in VASP, 6 runs (64 to 216 atoms): 1,242 to 30,716 s each on 32 vCPUs (AMD EPYC, Intel Xeon).", "the change in the force constants, and the supercell's stability, 4 runs: 1 to 2 s each on 4 vCPUs (AMD EPYC, Intel Xeon).", "the T-matrix, and the Boltzmann equation in phono3py: 256 s on 16 vCPUs (AMD EPYC).", "the scattering's phase shifts, for any resonances: 77 s on 16 vCPUs (Intel Xeon).", "HSE06 relaxation in VASP (64 atoms): 8,845 s on 32 vCPUs (AMD EPYC).", "a single point in VASP, with the orbitals' phases, with no result: 20,588 s on 32 vCPUs (Intel Xeon).", "PBEsol relaxation in VASP, 2 runs (64 atoms): 360 to 2,359 s each on 16 vCPUs (Intel Xeon).", "a relaxation in VASP, with no result: 3,015 s on 16 vCPUs (Intel Xeon)."]}